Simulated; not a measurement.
{"formula": "SrCa4O5", "space_group": "C2/m", "property": "point defect", "of": {"defect": "La on Sr's site"}, "method": {"name": "HSE06 supercell at one k-point, with the atoms held where r²SCAN left them after a search in PBEsol, and corrected for its size", "program": "VASP 6.6.1, with our DFT code for the band gap and the permittivities, and pydefect 0.10.1 for the correction"}, "notes": ["Charges from +1 to −1 were calculated, in a supercell of 80 atoms whose images lie 10.9 Å apart. There, at one mean-value k-point, away from Γ, VASP relaxed ten defect structures with PBEsol, and then, with r²SCAN, the best at each charge that the defect held. A relaxation stops, often at its first step in the second functional, once it is predicted to gain under 4 meV more in the first or 8 meV in the second, and that gain is counted. One that runs out of steps may have up to 50 meV left. The size correction (after Kumagai and Oba) uses a static permittivity of 15.0 to 16.1 by axis.", "Only the nearest neighbours are listed, so longer bonds may be left out.", "The remaining notes are on the crystal's structure and ground state.", "The gap in r²SCAN is typically 20 to 30% too narrow, by our tests."], "caution": "Some of these results are doubtful; see the notes after them.", "structure": {"cell": {"a": 11.429, "b": 3.44, "c": 8.452, "beta": 119.49}, "sites": [["Sr", "2a", 0, 0, 0], ["Ca", "4i", 0.1979, 0, 0.7962], ["Ca", "4i", 0.399, 0, 0.5952], ["O", "2c", 0, 0, 0.5], ["O", "4i", 0.2039, 0, 0.3082], ["O", "4i", 0.3951, 0, 0.1074]], "relaxed_in": "r²SCAN", "starting_structure": "a calculated one from the Alexandria database"}, "values": {"host_band_gap_eV": 5.16, "stable_charges": null, "transition_levels": [{"charges": "+1/0", "above_valence_band_eV": null, "below_conduction_band_eV": null}]}, "ground_state": {"method": "r²SCAN", "program": "our DFT code", "energy_above_hull_meV_per_atom": 20, "magnetic_order": "none"}, "notes_on_the_results": {"notes": ["VASP then ran HSE06 on two of the defect's structures and on the perfect cell, with the atoms held. Those are the states that were stable in r²SCAN or might become so, with any other spin that lay lowest in PBEsol but that neither of the two could hold, and the hybrid hasn't tested any other charge. The valence-band top is the perfect cell's highest level, moved by r²SCAN's step from its k-point to the true top, and the gap of 5.2 eV is HSE06's by our DFT code.", "The study in r²SCAN has these doubts. At a charge of 0 the electron settles on La, whose empty 4f levels r²SCAN puts too low, so that charge's energy and levels aren't settled. The hybrid ran only on its structures, so a level beside a charge of 0 isn't settled here either.", "As the Fermi level rises through the gap, the defect's charge seems to go from +1 to 0. (+1/0) isn't settled: at a charge of 0, the study in r²SCAN, with self-interaction taken out, traps its electron, and the hybrid binds it less than that study does, and by under 0.6 eV if at all, on a structure from that study. It isn't known whether the defect can turn negative.", "Counting from the valence-band top, the study from r²SCAN's energies, in the same gap, has (+1/0) at 4.83 eV. That study's energy at a charge of 0 isn't plain r²SCAN's, whose self-interaction tends to spread a carrier. The trapped electron's energy is taken from its orbital, as calculated in the same structure without that carrier. Not all of that study's levels are settled.", "At a charge of +1, it has 6 O at 2.43 Å, where Sr had 6 O at 2.50 Å.", "With self-interaction taken out, the study in r²SCAN traps an electron 0.34 eV from the conduction-band bottom, at a charge of 0. Methods can differ by half an eV or more on such a carrier, even on one structure.", "Where La has a partly filled d or f shell, its levels are less sure, since its structures and spins come from semilocal functionals, and a hybrid too can misplace such a shell. At a charge of −1 the extra electrons spread widely from each of the search's usual starting structures that settled in PBEsol, whose conduction band lies too low. So four distorted starting structures were relaxed again at a k-point where that band lies 0.59 eV higher. None gave a settled structure with those electrons localised in the gap. A DX centre isn't ruled out.", "These further numbers aren't settled. A state at a charge of 0 isn't counted, since a carrier is bound less than in r²SCAN with its self-interaction taken out. If it is counted, then by HSE06's own states, at +1 and 0, (+1/0) lies 0.05 eV below the conduction-band bottom.", "No starting structure put a second electron into the first one's distortion, so a state with two may lie lower than any here, which would deepen its level or add one.", "HSE06 often makes so wide a gap too narrow, by a few tenths of an eV or, in the widest, by over 2 eV, so levels may lie further from one edge or both than is given, and one just inside the true gap may be missed."], "on_the_method": {"known_error": "Twenty donors' levels were 0.13 eV from measured ones on average, but the eight deeper than 0.1 eV were 0.3 off and the worst 1.2."}}, "run_times": {"this_property": ["Our DFT code, r²SCAN single point (10 atoms, 81 k-points): 8 s on 4 vCPUs (AMD EPYC).", "Our DFT code, HSE06 single point (10 atoms, 36 k-points): 27 s on 16 vCPUs (AMD EPYC).", "Our DFT code, r²SCAN single point with band energies (10 atoms, 144 k-points, bands at 4 k-points): 10 s on 4 vCPUs (AMD EPYC).", "Our DFT code, r²SCAN DFPT Γ-point phonons, permittivity and Born charges with their ground state (10 atoms, 81 k-points, further k-points of its own for the field's response): 19 s on 16 vCPUs (AMD EPYC).", "pydefect, finite-size charge corrections, 15 runs: 1 to 3 s each on 4 vCPUs, summing to 26 s.", "Its runs, timed or not, include those on the perfect crystal, and the semilocal search for the defect's structures."]}}